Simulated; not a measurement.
{"formula": "Y2NiGa", "space_group": "P2_1/m", "property": "relaxed structure and formation energy", "method": {"name": "r²SCAN", "program": "dft", "known_error": "On alloys and other crystals with few anions or none in our tests, it missed measured formation enthalpies by 0.05 eV per atom and volumes by 1.5% on average. Its competing phases and elements may have used one too. Put on one zero, their energies agreed within 0.13 meV per atom in nine of ten, but about one magnetic run in fifty ended in another state."}, "notes": ["A learned potential took the relaxation's first steps, and DFT finished it. No distortion of lower symmetry was looked for, except any that an order of spins or orbitals brings, so the crystal may be unstable against one.", "The hull is built from a list of measured and predicted phases of these elements, in the same method. Most of those were relaxed by a learned potential and then loosely by DFT, which in a few left the potential's cell as it was.", "In our tests the cohesive energies of 22 transition metals missed by 0.4 eV per atom on average, and a compound carries its elements' errors in proportion.", "The states at the Fermi level are averaged over about 0.1 eV.", "A label such as Y1 counts that element's sites, in the structure's order.", "The formation energy is relative to hcp Y (ferromagnetic in r²SCAN, unlike the real metal; the moments lower that metal by about 40 meV per Y atom), ferromagnetic fcc Ni and α-Ga.", "Our list of phases has no other structure of this formula, so none was compared."], "values": {"formation_energy_eV_per_atom": -0.526, "energy_above_hull_meV_per_atom": 43, "cohesive_energy_eV_per_atom": 4.46, "band_gap_eV": 0.0, "states_at_fermi_level_per_eV_per_atom": 0.68, "unenhanced_sommerfeld_coefficient_mJ_per_K2_per_mol_of_atoms": 1.59, "density_g_per_cm3": 5.82, "volume_Å3_per_atom": 21.86, "magnetic_order": "none", "dimensions_of_bonding": 3, "is_polar": false, "nearest_neighbours_Å": {"Ni–Ga": 2.63, "Y–Ni": 2.78}, "neighbours": {"Y1": "3 Ni (1 at 2.78 and 2 at 2.97 Å), 4 Ga (2 at 2.99, 1 at 3.03 and 1 at 3.10 Å) and 5 Y (2 at 3.54 and 3 at 3.57 Å)", "Y2": "4 Ni (2 at 2.90, 1 at 3.01 and 1 at 3.20 Å), 3 Ga (1 at 2.93 and 2 at 3.01 Å) and 5 Y (3 at 3.57 and 2 at 3.70 Å)", "Ni": "2 Ga at 2.63 Å and 7 Y at 2.78 to 3.20 Å", "Ga": "2 Ni at 2.63 Å (110° apart) and 7 Y at 2.93 to 3.10 Å"}, "lowest_mixture_of_other_formulas": [{"formula": "YGa", "space_group": "Cmcm", "share_of_atoms": 0.5, "formation_energy_eV_per_atom": -0.764, "structure_is_from": "the Materials Project"}, {"formula": "YNi", "space_group": "Pnma", "share_of_atoms": 0.5, "formation_energy_eV_per_atom": -0.374, "structure_is_from": "the Materials Project"}], "energy_above_that_mixture_meV_per_atom": 43}, "structure": {"cell": {"a": 5.893, "b": 4.313, "c": 7.424, "beta": 112.05}, "sites": [["Y", "2e", 0.1759, 0.25, 0.4146], ["Y", "2e", 0.7252, 0.25, 0.9321], ["Ni", "2e", 0.174, 0.25, 0.7882], ["Ga", "2e", 0.6231, 0.25, 0.2897]], "relaxed_in": "r²SCAN", "before_relaxation": {"source": "a calculated one from the Alexandria database", "space_group": "P2_1/m", "cell": {"a": 5.9, "b": 4.319, "c": 7.454, "beta": 111.34}, "sites": [["Y", "2e", 0.176, 0.25, 0.4134], ["Y", "2e", 0.7273, 0.25, 0.9316], ["Ni", "2e", 0.17, 0.25, 0.7885], ["Ga", "2e", 0.6223, 0.25, 0.2913]]}}, "notes_on_the_results": {"notes": ["The relaxed crystal is itself among the listed phases, one from Alexandria.", "No lower state came from starting with parallel or opposed spins."]}, "run_times": {"relaxation_and_ground_state": ["The learned potential PET-OMat, first guess at the structure, which DFT may not use (8 atoms): 12 s on 4 vCPUs (Intel Xeon).", "r²SCAN single point, 8 runs (8 atoms): from 15 s (200 k-points, light settings) to 47 s (200 k-points, spin-polarised, light settings) on 4 vCPUs (AMD EPYC), summing to 3.0 min.", "r²SCAN single point, 5 runs: from 11 s (8 atoms, 490 k-points) to 31 s (16 atoms, 96 k-points, spin-polarised, light settings) on 16 vCPUs (AMD EPYC), summing to 1.7 min.", "r²SCAN relaxation (8 atoms, 240 k-points, 7 steps): 21 s on 16 vCPUs (AMD EPYC).", "r²SCAN single point with band energies (8 atoms, 270 k-points, bands at 366 k-points): 14 s on 16 vCPUs (AMD EPYC).", "Together these used 49 vCPU-minutes."]}}